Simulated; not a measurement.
{"series": "Ions by the loss of F from CoFₙ, in the gas", "what_changes": "the number of F ligands, n", "about": "These values are gathered from the members' own records, and the series may have further members that aren't given here. A pair of members is compared in the methods that have both. The methods disagree on it if two put it in opposite orders, each by more than any stated margin, and it's otherwise too close to tell if one is within that margin. Signs are counted likewise. A percentage is null where the mean size is within the margin. Agreement between methods doesn't show that they're right.", "quantities": [{"quantity": "the threshold at 0 K of dissociative attachment, with the electron on what is lost, in eV", "methods_and_checks": ["A threshold is the least energy that an electron has to bring for the parts at rest, with no barrier or resonance calculated, and a negative one means that the step gives out energy. Single points in PySCF, in a triple-zeta basis with diffuse functions (quadruple zeta for CCSD(T)), on ωB97X-D3(BJ) structures, with a shared spin–orbit shift and, unless the value is vertical, zero-point energy. A member may never have been made. Each ion has the lowest form that any start reached. Other isomers weren't searched for, and may lie lower. Thresholds of attachment aren't checked against measurements."], "members": [{"member": "e⁻ + CoF → Co + F⁻", "note": "The methods disagree on the spin of CoF: the quintet is lower in B2GP-PLYP-D3(BJ), by up to 0.10 eV. The relaxed CoF is taken as the triplet in every method. In ωB97M-V, CoF is a mixture of spins (⟨S²⟩ is 2.34, against 2.00 for a pure triplet), and no energy is corrected for that.", "ωB97M-V": 1.53, "PBE0-D3(BJ)": 1.31, "r²SCAN-D4": 1.41, "B2GP-PLYP-D3(BJ)": 0.91, "CCSD(T)": 1.48}, {"member": "e⁻ + CoF2 → CoF + F⁻", "note": "The methods disagree on the spin of CoF: the quintet is lower in B2GP-PLYP-D3(BJ), by up to 0.10 eV. The relaxed CoF is taken as the triplet in every method. In ωB97M-V, CoF is a mixture of spins (⟨S²⟩ is 2.34, against 2.00 for a pure triplet), and no energy is corrected for that.", "ωB97M-V": 1.91, "PBE0-D3(BJ)": 2.07, "r²SCAN-D4": 2.03, "B2GP-PLYP-D3(BJ)": 2.16, "CCSD(T)": 2.19}, {"member": "e⁻ + CoF3 → CoF2 + F⁻", "ωB97M-V": -0.43, "PBE0-D3(BJ)": -0.22, "r²SCAN-D4": 0.39, "B2GP-PLYP-D3(BJ)": -0.58, "CCSD(T)": -0.22}, {"member": "e⁻ + CoF4 → CoF3 + F⁻", "ωB97M-V": -1.83, "PBE0-D3(BJ)": -1.51, "r²SCAN-D4": -0.75, "B2GP-PLYP-D3(BJ)": -1.62, "CCSD(T)": -1.63}], "agreement": {"margin": 0.05, "all methods": {"on_each_member's_sign": {"agree": 3, "disagree": 1}, "on_each_pair's_order": {"agree": 6, "disagree": 0}}, "PBE0-D3(BJ) against ωB97M-V": {"on_each_member's_sign": {"agree": 4, "disagree": 0}, "on_each_pair's_order": {"agree": 6, "disagree": 0}, "mean_difference": 0.117, "mean_absolute_difference_as_percent_of_the_mean_size": 16.0, "mean_absolute_difference_in_changes_between_members_as_percent_of_their_mean_size": 12.7}, "r²SCAN-D4 against ωB97M-V": {"on_each_member's_sign": {"agree": 3, "disagree": 1}, "on_each_pair's_order": {"agree": 6, "disagree": 0}, "mean_difference": 0.475, "mean_absolute_difference_as_percent_of_the_mean_size": 37.5, "mean_absolute_difference_in_changes_between_members_as_percent_of_their_mean_size": 32.6}, "B2GP-PLYP-D3(BJ) against ωB97M-V": {"on_each_member's_sign": {"agree": 4, "disagree": 0}, "on_each_pair's_order": {"agree": 6, "disagree": 0}, "mean_difference": -0.0775, "mean_absolute_difference_as_percent_of_the_mean_size": 21.6, "mean_absolute_difference_in_changes_between_members_as_percent_of_their_mean_size": 22.5}, "CCSD(T) against ωB97M-V": {"on_each_member's_sign": {"agree": 4, "disagree": 0}, "on_each_pair's_order": {"agree": 6, "disagree": 0}, "mean_difference": 0.16, "mean_absolute_difference_as_percent_of_the_mean_size": 13.0, "mean_absolute_difference_in_changes_between_members_as_percent_of_their_mean_size": 7.6}}}, {"quantity": "the threshold at 0 K of dissociative ionisation, in eV", "methods_and_checks": ["A threshold is the least energy that an electron has to bring for the parts at rest, with no barrier or resonance calculated, and a negative one means that the step gives out energy. Single points in PySCF, in a triple-zeta basis with diffuse functions (quadruple zeta for CCSD(T)), on ωB97X-D3(BJ) structures, with a shared spin–orbit shift and, unless the value is vertical, zero-point energy. A member may never have been made. Each ion has the lowest form that any start reached. Other isomers weren't searched for, and may lie lower. The check that follows covers only the members that are marked as within it. On 16 measured thresholds of dissociative ionisation (of halomethanes, three hydrides and three carbonyls), ωB97M-V is off by a mean of 0.25 eV (2.1%), which passes the limit of 3% that was set beforehand, as do its trends."], "members": [{"member": "e⁻ + CoF → Co⁺ + F + 2 e⁻", "note": "The methods disagree on the spin of CoF: the quintet is lower in B2GP-PLYP-D3(BJ), by up to 0.10 eV. The relaxed CoF is taken as the triplet in every method. In ωB97M-V, CoF is a mixture of spins (⟨S²⟩ is 2.34, against 2.00 for a pure triplet), and no energy is corrected for that.", "ωB97M-V": 12.12, "PBE0-D3(BJ)": 12.15, "r²SCAN-D4": 12.67, "B2GP-PLYP-D3(BJ)": 11.69, "CCSD(T)": 12.22}, {"member": "e⁻ + CoF2 → CoF⁺ + F + 2 e⁻", "ωB97M-V": 13.96, "PBE0-D3(BJ)": 13.92, "r²SCAN-D4": 14.11, "B2GP-PLYP-D3(BJ)": 13.98, "CCSD(T)": 14.1}, {"member": "e⁻ + CoF3 → CoF2⁺ + F + 2 e⁻", "ωB97M-V": 14.16, "PBE0-D3(BJ)": 14.02, "r²SCAN-D4": 14.2, "B2GP-PLYP-D3(BJ)": 14.11, "CCSD(T)": 14.28}, {"member": "e⁻ + CoF4 → CoF3⁺ + F + 2 e⁻", "note": "The quartet of CoF3⁺ lies too close to its sextet to be sure of its spin.", "ωB97M-V": 14.84, "PBE0-D3(BJ)": 14.75, "r²SCAN-D4": 14.95, "B2GP-PLYP-D3(BJ)": 14.83, "CCSD(T)": 15.03}], "agreement": {"margin": 0.05, "all methods": {"on_each_member's_sign": {"agree": 4, "disagree": 0}, "on_each_pair's_order": {"agree": 6, "disagree": 0}}, "PBE0-D3(BJ) against ωB97M-V": {"on_each_member's_sign": {"agree": 4, "disagree": 0}, "on_each_pair's_order": {"agree": 6, "disagree": 0}, "mean_difference": -0.06, "mean_absolute_difference_as_percent_of_the_mean_size": 0.5, "mean_absolute_difference_in_changes_between_members_as_percent_of_their_mean_size": 6.7}, "r²SCAN-D4 against ωB97M-V": {"on_each_member's_sign": {"agree": 4, "disagree": 0}, "on_each_pair's_order": {"agree": 6, "disagree": 0}, "mean_difference": 0.212, "mean_absolute_difference_as_percent_of_the_mean_size": 1.5, "mean_absolute_difference_in_changes_between_members_as_percent_of_their_mean_size": 18.8}, "B2GP-PLYP-D3(BJ) against ωB97M-V": {"on_each_member's_sign": {"agree": 4, "disagree": 0}, "on_each_pair's_order": {"agree": 6, "disagree": 0}, "mean_difference": -0.118, "mean_absolute_difference_as_percent_of_the_mean_size": 0.9, "mean_absolute_difference_in_changes_between_members_as_percent_of_their_mean_size": 16.6}, "CCSD(T) against ωB97M-V": {"on_each_member's_sign": {"agree": 4, "disagree": 0}, "on_each_pair's_order": {"agree": 6, "disagree": 0}, "mean_difference": 0.137, "mean_absolute_difference_as_percent_of_the_mean_size": 1.0, "mean_absolute_difference_in_changes_between_members_as_percent_of_their_mean_size": 3.5}}}, {"quantity": "the threshold at 0 K of dissociative attachment, with the electron on what remains, in eV", "methods_and_checks": ["A threshold is the least energy that an electron has to bring for the parts at rest, with no barrier or resonance calculated, and a negative one means that the step gives out energy. Single points in PySCF, in a triple-zeta basis with diffuse functions (quadruple zeta for CCSD(T)), on ωB97X-D3(BJ) structures, with a shared spin–orbit shift and, unless the value is vertical, zero-point energy. A member may never have been made. Each ion has the lowest form that any start reached. Other isomers weren't searched for, and may lie lower. Thresholds of attachment aren't checked against measurements."], "members": [{"member": "e⁻ + CoF → Co⁻ + F", "note": "The methods disagree on the spin of CoF: the quintet is lower in B2GP-PLYP-D3(BJ), by up to 0.10 eV. The relaxed CoF is taken as the triplet in every method. In ωB97M-V, CoF is a mixture of spins (⟨S²⟩ is 2.34, against 2.00 for a pure triplet), and no energy is corrected for that.", "ωB97M-V": 3.87, "PBE0-D3(BJ)": 3.66, "r²SCAN-D4": 3.78, "B2GP-PLYP-D3(BJ)": 3.4, "CCSD(T)": 3.76}, {"member": "e⁻ + CoF2 → CoF⁻ + F", "ωB97M-V": 3.84, "PBE0-D3(BJ)": 3.81, "r²SCAN-D4": 3.78, "B2GP-PLYP-D3(BJ)": 3.94, "CCSD(T)": 3.94}, {"member": "e⁻ + CoF3 → CoF2⁻ + F", "note": "In the reference determinant of CCSD(T), CoF2⁻ is a mixture of spins (⟨S²⟩ is 2.35, against 2.00 for a pure triplet), which makes CCSD(T) and B2GP-PLYP-D3(BJ) less sure.", "ωB97M-V": 0.96, "PBE0-D3(BJ)": 1.16, "r²SCAN-D4": 1.57, "B2GP-PLYP-D3(BJ)": 1.1, "CCSD(T)": 1.23}, {"member": "e⁻ + CoF4 → CoF3⁻ + F", "note": "CCSD(T) is unsure, since its triples move it by 1.00 eV for this value. In B2GP-PLYP-D3(BJ), CoF3⁻ slid away from the electronic state that it started in.", "ωB97M-V": -2.35, "PBE0-D3(BJ)": -1.92, "r²SCAN-D4": -0.6, "B2GP-PLYP-D3(BJ)": -2.23, "CCSD(T)": -2.05}], "agreement": {"margin": 0.05, "all methods": {"on_each_member's_sign": {"agree": 4, "disagree": 0}, "on_each_pair's_order": {"agree": 5, "disagree": 0, "too_close_to_tell": 1}}, "PBE0-D3(BJ) against ωB97M-V": {"on_each_member's_sign": {"agree": 4, "disagree": 0}, "on_each_pair's_order": {"agree": 5, "disagree": 0, "too_close_to_tell": 1}, "mean_difference": 0.0975, "mean_absolute_difference_as_percent_of_the_mean_size": 7.9, "mean_absolute_difference_in_changes_between_members_as_percent_of_their_mean_size": 10.0}, "r²SCAN-D4 against ωB97M-V": {"on_each_member's_sign": {"agree": 4, "disagree": 0}, "on_each_pair's_order": {"agree": 5, "disagree": 0, "too_close_to_tell": 1}, "mean_difference": 0.552, "mean_absolute_difference_as_percent_of_the_mean_size": 22.8, "mean_absolute_difference_in_changes_between_members_as_percent_of_their_mean_size": 28.7}, "B2GP-PLYP-D3(BJ) against ωB97M-V": {"on_each_member's_sign": {"agree": 4, "disagree": 0}, "on_each_pair's_order": {"agree": 5, "disagree": 0, "too_close_to_tell": 1}, "mean_difference": -0.0275, "mean_absolute_difference_as_percent_of_the_mean_size": 7.5, "mean_absolute_difference_in_changes_between_members_as_percent_of_their_mean_size": 8.6}, "CCSD(T) against ωB97M-V": {"on_each_member's_sign": {"agree": 4, "disagree": 0}, "on_each_pair's_order": {"agree": 5, "disagree": 0, "too_close_to_tell": 1}, "mean_difference": 0.14, "mean_absolute_difference_as_percent_of_the_mean_size": 7.1, "mean_absolute_difference_in_changes_between_members_as_percent_of_their_mean_size": 6.5}}}]}